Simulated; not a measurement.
{"formula": "C18H12Fe2O7S", "space_group": "P-1", "property": "relaxed structure and formation energy", "method": {"name": "r²SCAN+rVV10", "program": "dft", "known_error": "On molecular and organic crystals with hydrogen in our tests, none with a Hubbard U, it put 14 formation energies 0.1 eV per atom below their measured enthalpies, and made volumes 5% too small, on average. Its competing phases and elements may have used any of our builds. Put on one zero, their energies agreed within 0.13 meV per atom in nine of ten, but about one magnetic run in fifty ended in another state."}, "notes": ["The hull is built from a list of measured and predicted phases of these elements, in the same method. Most of those were relaxed by a learned potential and then loosely by DFT, which in a few left the potential's cell as it was.", "In our tests the cohesive energies of 22 transition metals missed by 0.4 eV per atom on average, and a compound carries its elements' errors in proportion.", "The formation energy leaves out zero-point energy, which matters with so much hydrogen.", "The cohesive energy is relative to free atoms, and not to free molecules.", "An organic compound can lie far above the hull and still keep, since its bonds change only over high barriers.", "The groups are judged by their atoms' distances, and leave out bonds to metals.", "A label such as Fe1 counts that element's sites, in the structure's order.", "Our list of phases has no other structure of this formula, so none was compared.", "In a crystal of molecules, the gap in r²SCAN+rVV10 was typically 35 to 45% narrower than by G₀W₀ in our tests."], "structure": {"cell": {"a": 7.952, "b": 8.608, "c": 12.976, "alpha": 99.42, "beta": 99.33, "gamma": 94.62}, "sites": [["Fe", "2i", 0.0275, 0.3256, 0.3], ["Fe", "2i", 0.1605, 0.4267, 0.7301], ["H", "2i", 0.0421, 0.3264, 0.8937], ["H", "2i", 0.1043, 0.0759, 0.1699], ["H", "2i", 0.1299, 0.6024, 0.916], ["H", "2i", 0.2508, 0.812, 0.1076], ["H", "2i", 0.3227, 0.4718, 0.2531], ["H", "2i", 0.3304, 0.2574, 0.2404], ["H", "2i", 0.3044, 0.2675, 0.9997], ["H", "2i", 0.3598, 0.0991, 0.0563], ["H", "2i", 0.3984, 0.7643, 0.4868], ["H", "2i", 0.4213, 0.1242, 0.9346], ["H", "2i", 0.4173, 0.0548, 0.5892], ["H", "2i", 0.5076, 0.9707, 0.2227], ["C", "2i", 0.0172, 0.5562, 0.8567], ["C", "2i", 0.0166, 0.1644, 0.1586], ["C", "2i", 0.0159, 0.6136, 0.1685], ["C", "2i", 0.0951, 0.3235, 0.1625], ["C", "2i", 0.1374, 0.222, 0.3886], ["C", "2i", 0.1502, 0.2203, 0.7067], ["C", "2i", 0.1526, 0.9035, 0.9024], ["C", "2i", 0.1726, 0.7438, 0.6758], ["C", "2i", 0.1766, 0.7016, 0.2327], ["C", "2i", 0.22, 0.691, 0.3404], ["C", "2i", 0.2538, 0.3549, 0.2329], ["C", "2i", 0.2938, 0.4639, 0.6373], ["C", "2i", 0.2821, 0.8025, 0.1908], ["C", "2i", 0.3463, 0.4688, 0.8305], ["C", "2i", 0.322, 0.1426, 0.9826], ["C", "2i", 0.3668, 0.7751, 0.4041], ["C", "2i", 0.4275, 0.8901, 0.255], ["C", "2i", 0.4703, 0.8762, 0.361], ["O", "2i", 0.1332, 0.0848, 0.6887], ["O", "2i", 0.1591, 0.0631, 0.9262], ["O", "2i", 0.207, 0.1519, 0.4475], ["O", "2i", 0.2751, 0.834, 0.93], ["O", "2i", 0.3007, 0.8045, 0.6635], ["O", "2i", 0.3828, 0.4784, 0.5777], ["O", "2i", 0.4714, 0.494, 0.8909], ["S", "2i", 0.0726, 0.5752, 0.3944]], "relaxed_in": "r²SCAN+rVV10", "before_relaxation": {"source": "a measured one from the Crystallography Open Database", "space_group": "P-1", "cell": {"a": 8.18, "b": 8.826, "c": 13.256, "alpha": 102.68, "beta": 98.14, "gamma": 95.02}, "sites": [["Fe", "2i", 0.0299, 0.319, 0.2959], ["Fe", "2i", 0.1497, 0.4407, 0.7298], ["H", "2i", 0.019, 0.35, 0.8786], ["H", "2i", 0.086, 0.084, 0.157], ["H", "2i", 0.1, 0.604, 0.9097], ["H", "2i", 0.266, 0.795, 0.1293], ["H", "2i", 0.313, 0.446, 0.2484], ["H", "2i", 0.318, 0.26, 0.2323], ["H", "2i", 0.319, 0.259, 0.977], ["H", "2i", 0.354, 0.129, 0.036], ["H", "2i", 0.385, 0.753, 0.4807], ["H", "2i", 0.415, 0.102, 0.935], ["H", "2i", 0.439, 0.084, 0.589], ["H", "2i", 0.498, 0.936, 0.2419], ["C", "2i", 0.0078, 0.5669, 0.8581], ["C", "2i", 0.0176, 0.1579, 0.1511], ["C", "2i", 0.026, 0.5999, 0.1725], ["C", "2i", 0.0969, 0.3143, 0.1591], ["C", "2i", 0.1421, 0.2207, 0.3811], ["C", "2i", 0.1435, 0.2316, 0.6993], ["C", "2i", 0.1482, 0.9097, 0.909], ["C", "2i", 0.1656, 0.7567, 0.6802], ["C", "2i", 0.1819, 0.6887, 0.2391], ["C", "2i", 0.2201, 0.6807, 0.3442], ["C", "2i", 0.2505, 0.3466, 0.2274], ["C", "2i", 0.2879, 0.4779, 0.6395], ["C", "2i", 0.2894, 0.7852, 0.2007], ["C", "2i", 0.3289, 0.4884, 0.8326], ["C", "2i", 0.3304, 0.1446, 0.9697], ["C", "2i", 0.363, 0.7622, 0.4086], ["C", "2i", 0.4312, 0.8693, 0.2658], ["C", "2i", 0.4691, 0.858, 0.3687], ["O", "2i", 0.1297, 0.0993, 0.6773], ["O", "2i", 0.1691, 0.065, 0.9162], ["O", "2i", 0.2124, 0.1576, 0.4365], ["O", "2i", 0.2546, 0.843, 0.9475], ["O", "2i", 0.2884, 0.8187, 0.6687], ["O", "2i", 0.378, 0.4926, 0.5834], ["O", "2i", 0.4448, 0.5172, 0.8948], ["S", "2i", 0.0716, 0.5681, 0.394]]}}, "values": {"formation_energy_eV_per_atom": -0.284, "energy_above_hull_meV_per_atom": 300, "cohesive_energy_eV_per_atom": 5.28, "band_gap_eV": 2.36, "gap_is_direct": false, "least_direct_gap_eV": 2.37, "density_g_per_cm3": 1.87, "volume_Å3_per_atom": 10.74, "magnetic_order": "none", "covalent_groups_of_non_metals_per_formula_unit": {"C13H12O2S": 1, "CO": 5}, "dimensions_of_bonding": 0, "is_polar": false, "nearest_neighbours_Å": {"H–C": 1.08, "C–O": 1.14, "C–C": 1.39, "Fe–C": 1.74, "C–S": 1.78}, "neighbours": {"Fe1": "5 C at 1.74 to 2.14 Å, 1 S at 2.26 Å and 1 Fe at 2.74 Å [1 more C at 2.41 Å]", "Fe2": "5 C (3 at 1.75 to 1.78 and 2 at 2.12 to 2.33 Å), 1 S at 2.25 Å and 1 Fe at 2.74 Å [2 more C at 2.93 to 2.96 Å]", "H1, H2, H3, H4, H5, H6, H7, H8, H9, H10, H11 and H12": "1 C at 1.08 to 1.09 Å", "C1, C2 and C3": "1 H at 1.08 to 1.09 Å, 2 C at 1.44 to 1.48 Å (C–C–C 125 to 130°) and 1 Fe at 2.10 to 2.33 Å", "C4": "3 C (1 at 1.41 and 2 at 1.45 Å) and 1 Fe at 1.94 Å", "C5, C6, C8, C12 and C14": "1 O at 1.14 to 1.15 Å and 1 Fe at 1.74 to 1.78 Å (O–C–Fe 173 to 179°)", "C7": "2 O at 1.22 and 1.35 Å and 1 C at 1.47 Å", "C9": "3 C (1 at 1.39, 1 at 1.40 and 1 at 1.48 Å)", "C10": "2 C at 1.39 and 1.40 Å (121° apart) and 1 S at 1.78 Å", "C11": "2 H at 1.08 Å (116° apart), 1 C at 1.41 Å and 1 Fe at 2.14 Å (C–C–Fe 63°)", "C13, C16, C17 and C18": "1 H at 1.08 to 1.09 Å and 2 C at 1.39 Å (C–C–C 119 to 121°)", "C15": "3 H at 1.09 Å and 1 O at 1.44 Å", "O1, O3, O4, O5, O6 and O7": "1 C at 1.14 to 1.22 Å", "O2": "2 C at 1.35 and 1.44 Å (115° apart)", "S": "1 C at 1.78 Å and 2 Fe at 2.25 and 2.26 Å"}, "lowest_mixture_of_other_formulas": [{"formula": "C", "share_of_atoms": 0.438}, {"formula": "H2O", "space_group": "R-3", "share_of_atoms": 0.375, "formation_energy_eV_per_atom": -1.067, "structure_is_from": "the Materials Project"}, {"formula": "Fe3O4", "space_group": "Fd-3m", "share_of_atoms": 0.087, "formation_energy_eV_per_atom": -1.677, "structure_is_from": "the Materials Project"}, {"formula": "CH4", "space_group": "I-43m", "share_of_atoms": 0.062, "formation_energy_eV_per_atom": -0.258, "structure_is_from": "the Materials Project"}, {"formula": "FeS2", "space_group": "Pnnm", "share_of_atoms": 0.037, "formation_energy_eV_per_atom": -0.57, "structure_is_from": "the Materials Project"}], "energy_above_that_mixture_meV_per_atom": 300}, "measured": ["Measured at 153 K: a = 8.180 Å, b = 8.826 Å, c = 13.256 Å, α = 102.68°, β = 98.14° and γ = 95.02° (Kobayashi et al., Organometallics, 2013; COD 4081467). The relaxed volume is 6.3% smaller. In the measured cell, the relaxed fractional coordinates put the farthest atom 0.45 Å from its measured place."], "notes_on_the_results": {"notes": ["DFT reaches this structure both by itself and after a learned potential has taken the relaxation's first steps. No distortion of lower symmetry was looked for, except any that an order of spins or orbitals brings, so the crystal may be unstable against one.", "Its volume ends 6% smaller than in the measured structure from which it began. The calculation leaves out thermal and zero-point expansion.", "The strongest bonds, judged by their lengths, form separate Fe₂H₁₂C₁₈O₇S groups, and the shortest contact between those is H–H at 2.25 Å. Between atoms other than H it is O–O at 2.78 Å.", "The formation energy is relative to ferromagnetic bcc Fe, H₂ molecules, graphite, O₂ molecules and orthorhombic S₈.", "The FeS₂ in the mixture lies 7 meV per atom below its usual form, which is in space group Pa-3 (COD 7700358).", "No moments survive from a start with parallel spins.", "The band gap is indirect, from the zone-boundary point k = (0, 0.5, 0) to the zone-boundary point k = (0.5, −0.5, 0). The least direct gap lies at the zone-boundary point k = (0.5, −0.5, 0). Here k is in the reciprocal axes of the conventional cell."]}, "run_times": {"relaxation_and_ground_state": ["The learned potential PET-OMat, first guess at the structure, which DFT may not use (80 atoms): 85 s on 4 vCPUs (Intel Xeon).", "r²SCAN+rVV10 single point, 2 runs (80 atoms, 12 k-points, spin-polarised): 36 to 66 s each on 16 vCPUs (Intel Xeon).", "r²SCAN+rVV10 relaxation, 5 runs (80 atoms): from 11 s (24 k-points, 2 steps) to 9.1 min (18 k-points, spin-polarised, 27 steps) on 16 vCPUs, summing to 18 min.", "r²SCAN+rVV10 single point with band energies, 2 runs (80 atoms, 12 k-points): 31 s (bands at 53 k-points) and 57 s (bands at 84 k-points) on 16 vCPUs (Intel Xeon).", "Together these used 5.8 vCPU-hours."]}}